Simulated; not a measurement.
{"formula": "Rb3KBi2O5", "space_group": "Cm", "property": "band gap", "method": {"name": "HSE06, without phonons or spin–orbit coupling, but for the values that name the coupling", "program": "dft", "known_error": "In our tests on crystals other than halides to which it gave 4 to 6 eV, HSE06 missed 14 measured band gaps by 0.4 eV on average, nearly always too narrow, and 28 edges of absorption by as much, either way."}, "notes": ["The change that spin–orbit coupling makes to the gap is from HSE06 made self-consistent with it.", "Coordinates of k are in the reciprocal axes of the conventional cell."], "values": {"band_gap_eV": 4.05, "gap_type": "indirect", "valence_top_at": "zone-boundary point k = (1, 0, 0)", "conduction_bottom_at": "zone-boundary point k = (0.5, 0.5, −0.5)", "least_direct_gap_eV": 4.16, "least_direct_gap_at": "zone-boundary point k = (0.5, 0.5, −0.5)", "band_gap_with_spin_orbit_eV": 3.92, "least_direct_gap_with_spin_orbit_eV": 4.05}, "structure": {"cell": {"a": 9.91, "b": 6.732, "c": 7.926, "beta": 99.33}, "sites": [["Rb", "2a", 0, 0, 0], ["Rb", "2a", 0.0212, 0, 0.5229], ["Rb", "2a", 0.3348, 0, 0.3652], ["K", "2a", 0.6654, 0, 0.6385], ["Bi", "2a", 0.3627, 0, 0.8491], ["Bi", "2a", 0.6732, 0, 0.1926], ["O", "2a", 0.5772, 0, 0.934], ["O", "4b", 0.0713, 0.272, 0.2808], ["O", "4b", 0.3663, 0.228, 0.6836]], "relaxed_in": "r²SCAN", "starting_structure": "a calculated one from the Open Quantum Materials Database"}, "ground_state": {"method": "r²SCAN", "program": "dft", "energy_above_hull_meV_per_atom": 34, "band_gap_eV": 3.35, "band_gap_with_spin_orbit_eV": 3.23, "magnetic_order": "none"}, "run_times": {"this_property": ["HSE06 single point with band energies, 2 runs (11 atoms, bands at 4 k-points): 19 s (18 k-points) and 23 s (30 k-points) on 16 vCPUs (Intel Xeon).", "HSE06+SOC single point with band energies (11 atoms, 18 k-points, bands at 4 k-points): 2.2 min on 16 vCPUs (Intel Xeon).", "Together these used 47 vCPU-minutes."]}}